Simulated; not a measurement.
{"formula": "Y2MgHfO6", "space_group": "R3", "property": "Bader charges", "method": {"name": "r²SCAN, with Bader's analysis of the density", "program": "our DFT code", "known_error": "In our tests on over 100 crystals, our DFT code's and VASP's mean charges of an element differed by 0.01 e in the median, and by about 0.3 e at most, in perchlorates, where our DFT code's match a calculation with all the electrons."}, "notes": ["A Bader charge is not an oxidation state: in a salt it's usually smaller, and in an alloy it also counts how the atoms share the space.", "Our own script averages the atoms' charges, and gives any maximum of the density on a bond between two like atoms of a non-metal or metalloid to those atoms.", "The values leave out spin–orbit coupling.", "The remaining notes are on the crystal's structure and ground state.", "The gap in r²SCAN is typically 20 to 30% too narrow, by our tests."], "structure": {"cell": {"a": 5.545, "c": 14.296}, "sites": [["Y", "3a", 0, 0, 0], ["Y", "3a", 0, 0, 0.4987], ["Mg", "3a", 0, 0, 0.7194], ["Hf", "3a", 0, 0, 0.2182], ["O", "9b", 0.0606, 0.3505, 0.2851], ["O", "9b", 0.0621, 0.7025, 0.7861]], "relaxed_in": "r²SCAN", "starting_structure": "a calculated one from the Alexandria database"}, "values": {"mean_charges_e": {"Y": 2.23, "Mg": 1.76, "Hf": 2.64, "O": -1.48}, "mean_basin_volumes_Å3": {"Y": 12.8, "Mg": 4.8, "Hf": 10.0, "O": 14.4}}, "ground_state": {"method": "r²SCAN", "program": "our DFT code", "energy_above_hull_meV_per_atom": 66, "magnetic_order": "none"}, "run_times": {"this_property": ["Our DFT code, r²SCAN single point with Bader charges (10 atoms, 7×7×7 k-mesh): 19 s on 4 vCPUs (AMD EPYC)."]}}